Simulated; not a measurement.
{"formula": "Ba2MgWO6", "space_group": "Fm-3m", "property": "relaxed structure and ground state", "method": {"name": "optB86b-vdW", "program": "VASP 6.6.1", "in_general": "The crystal is relaxed with density functional theory in VASP, a plane-wave PAW code, using optB86b-vdW, a nonlocal van der Waals functional, with spin. DFT starts from a learned potential's guess (PET-MAD or PET-OMat) where that lies near the starting structure, and from the starting structure too where the guess goes far. A few collinear magnetic orders are tried wherever a moment survives, and the relaxation keeps the starting symmetry unless such an order lowers it. All this is at 0 K, for perfectly ordered crystals, without zero-point energy, spin–orbit coupling or a Hubbard U. VASP gives the energies, forces and stresses, and our own optimiser moves the atoms and the cell, with the stress corrected for the finite cutoff."}, "structure": {"cell": {"a": 8.111}, "sites": [["Ba", "8c", 0.25, 0.25, 0.25], ["Mg", "4a", 0, 0, 0], ["W", "4b", 0.5, 0.5, 0.5], ["O", "24e", 0.261, 0, 0]], "relaxed_in": "optB86b-vdW", "starting_structure": "a measured one from the Crystallography Open Database", "before_relaxation": {"space_group": "Fm-3m", "cell": {"a": 8.108}, "sites": [["Ba", "8c", 0.25, 0.25, 0.25], ["Mg", "4a", 0, 0, 0], ["W", "4b", 0.5, 0.5, 0.5], ["O", "24e", 0.262, 0, 0]]}}, "values": {"volume_Å3_per_atom": 13.34, "density_g_per_cm3": 7.21, "formation_energy_eV_per_atom": -2.984, "band_gap_eV": 2.91, "least_direct_gap_eV": 2.95, "magnetic_order": "none"}, "measured": ["Measured at an unlisted temperature: a = 8.108 Å (Day et al., Journal of Solid State Chemistry, 2011; COD 1563080). The relaxed volume is 0.1% larger. In the measured cell, the relaxed fractional coordinates put every atom within 0.01 Å of its measured place."], "notes_on_the_results": {"notes": ["Relaxed Ba₂MgWO₆: space group Fm-3m, 10 atoms in the primitive cell, 13.34 Å³ per atom, 7.21 g/cm³", "Neighbours: Ba has 12 O at 2.87 Å [BaO₁₂ cuboctahedron]. Mg has 6 O at 2.12 Å [MgO₆ octahedron]. W has 6 O at 1.94 Å [WO₆ octahedron]. O has 1 W at 1.94 Å, 1 Mg at 2.12 Å and 4 Ba at 2.87 Å. The shortest Ba–Mg distance is 3.51 Å and Ba–W 3.51 Å.", "Formation energy: −2.984 eV per atom, from bcc Ba (space group Im-3m), hcp Mg (space group P6_3/mmc), bcc W (space group Im-3m) and O₂ molecules.", "Magnetism: no moments survive from a start with parallel spins.", "Band gap (optB86b-vdW): 2.91 eV, indirect, from Γ to X. The least direct gap is 2.95 eV, at X."]}, "run_times": {"this_calculation": ["VASP, optB86b-vdW single point, 2 runs (10 atoms): 44 s (4×4×4 k-mesh, spin-polarised, light settings) and 61 s (6×6×6 k-mesh) on 16 vCPUs.", "The learned potential PET-OMat, finite-difference Hessian to precondition DFT's relaxation (10 atoms): 9 s on 4 vCPUs (AMD EPYC).", "VASP, optB86b-vdW relaxation (10 atoms, 4×4×4 k-mesh, 3 steps): 78 s on 16 vCPUs (Intel Xeon).", "VASP, optB86b-vdW single point with band energies (10 atoms, 4×4×4 k-mesh, bands at 50 k-points): 78 s on 16 vCPUs (Intel Xeon).", "Together these used 70 vCPU-minutes."]}}